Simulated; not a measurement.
{"formula": "SrTiO3", "space_group": "Pm-3m", "property": "the phonon spectrum, its stability, and the vibrational entropy and zero-point energy", "method": {"name": "harmonic phonons, starting from the crystal as relaxed in r²SCAN", "program": "dft", "settings": {"functional": "r2SCAN"}, "run_in": "r²SCAN", "as_run": ["Harmonic phonons with r²SCAN, by frozen waves at 6 distinct wavevectors, interpolated by phonopy from a superlattice that is at least 13 Å across. The LO–TO splitting is from Born charges and ε∞ found by perturbation theory with r²SCAN."], "by_quantity": ["highest phonon at Γ without LO–TO splitting: r²SCAN, harmonic"], "in_general": "Force constants come from frozen waves, after relaxing the crystal again if the functional is another, and the LO–TO splitting from Born charges. Anharmonicity is left out, so a structure that heat keeps stable can have imaginary modes. Soft modes depend strongly on the cell, and therefore on the functional. Nine in ten simple crystals' entropies lie within 6% of measured ones (76 tests; CRC Handbook; Robie and Hemingway, 1995). The DFT code gives the forces and Born charges. Our own scripts find the force constants and frequencies at the calculated wavevectors. phonopy interpolates between them, and the scripts sum over its modes."}, "notes": ["Harmonic phonons with r²SCAN, by frozen waves at 6 distinct wavevectors, interpolated by phonopy from a superlattice that is at least 13 Å across. The LO–TO splitting is from Born charges and ε∞ found by perturbation theory with r²SCAN.", "Dispersion: every mode's frequency in cm⁻¹ along three lines from Γ, in the reciprocal axes of the conventional cell, up to the wave that doubles the primitive cell. A point with * is interpolated. At ζ = 0 the modes have the field of a long wave along that line."], "caution": "Some of these results are doubtful; see the notes after them.", "structure": {"cell": {"a": 3.907}, "sites": [["Sr", "1a", 0, 0, 0], ["Ti", "1b", 0.5, 0.5, 0.5], ["O", "3c", 0, 0.5, 0.5]], "relaxed_in": "r²SCAN", "starting_structure": "a measured one from the Crystallography Open Database"}, "values": {"has_no_imaginary_phonon_by_r²SCAN": false, "lowest_optical_phonon_at_Γ_(negative_if_imaginary)_by_r²SCAN_in_cm⁻¹": -86, "highest_phonon_at_Γ_without_the_LO_shift_by_r²SCAN_in_cm⁻¹": 536, "lowest_phonon_among_the_waves_that_double_the_cell_(negative_if_imaginary)_by_r²SCAN_in_cm⁻¹": -57, "most_imaginary_phonon_(negative_or_0_if_there_is_none)_by_r²SCAN_in_cm⁻¹": -86, "top_of_the_phonon_spectrum_by_r²SCAN_in_cm⁻¹": 842, "mean_phonon_frequency_by_r²SCAN_in_cm⁻¹": null, "ratio_of_the_lowest_phonon_gap's_upper_edge_to_its_lower_(1_if_there_is_no_gap)_by_r²SCAN": null, "zero-point_energy_by_r²SCAN_in_meV_per_atom": null, "vibrational_entropy_at_298_K_by_r²SCAN_in_J/(K·mol_of_atoms)": null, "harmonic_heat_capacity_at_298_K_by_r²SCAN_in_J/(K·mol_of_atoms)": null}, "notes_on_the_results": {"notes": ["Stability: there are imaginary modes at 2 of the 6 wavevectors that were calculated. The lowest mode is 86i cm⁻¹ at Γ. It has 67% of its kinetic energy on O and 28% on Ti. O moves furthest. So the crystal would distort at 0 K, unless zero-point motion prevents it. Heat can make such a structure stable, which harmonic phonons can't show.", "At Γ the optical modes are at 86i (×3), 161 (×3), 250 (×3) and 536 (×3) cm⁻¹. That is without the field of a longitudinal wave, with which the highest is 773 cm⁻¹. The whole spectrum's top is 842 cm⁻¹.", "On the zone's boundary, where a wave doubles the cell, the lowest mode at each point is 57i cm⁻¹ at R, 52 cm⁻¹ at M and 89 cm⁻¹ at X.", "The following don't count as values, since they need every mode to be real. With every imaginary mode, which is 0.3% of all, taken as a real one of the same size, the sums over the zone give a mean frequency of 316 cm⁻¹, a zero-point energy of 58.8 meV per atom, and at 298 K an entropy of 22.6 and a heat capacity of 20.0 J/(K·mol of atoms). The lowest gap in the spectrum runs from 547 to 755 cm⁻¹.", "Along (ζ, 0, 0), ζ = 0: 86i (×2), 0 (×3), 160, 161 (×2), 250 (×3), 466, 536 (×2), 773; ζ = 1/8*: 54i (×2), 58 (×2), 82, 160 (×2), 179, 256, 258 (×2), 475, 532 (×2), 781; ζ = 1/4*: 43 (×2), 118 (×2), 133, 157 (×2), 223, 271, 281 (×2), 500, 522 (×2), 788; ζ = 3/8*: 74 (×2), 122 (×2), 160, 169 (×2), 263, 284, 310 (×2), 510 (×2), 530, 772; ζ = 1/2: 89 (×2), 109 (×2), 169, 174 (×2), 278, 289, 325 (×2), 503 (×2), 547, 755.", "Along (ζ, ζ, 0), ζ = 0: as above; ζ = 1/8*: 24i, 60, 93, 106, 122, 159, 177, 206, 248, 265, 280, 478, 528, 535, 779; ζ = 1/4: 63, 93, 127, 130, 169, 214, 238, 238, 296, 340, 349, 497, 506, 530, 792; ζ = 3/8*: 86, 105, 112, 120, 121, 258, 265, 294, 322, 424, 439, 474, 499, 517, 802; ζ = 1/2: 52, 98, 107, 115 (×2), 268 (×2), 332 (×2), 454, 471, 482 (×2), 503, 806.", "Along (ζ, ζ, ζ), ζ = 0: as above; ζ = 1/8*: 69 (×2), 117, 136 (×2), 186, 204 (×2), 236, 289 (×2), 479, 531 (×2), 780; ζ = 1/4*: 106 (×2), 112, 170 (×2), 187, 302, 310 (×2), 374 (×2), 488, 517 (×2), 812; ζ = 3/8*: 93, 105 (×2), 122, 130 (×2), 387, 391 (×2), 433 (×2), 472, 491 (×2), 840; ζ = 1/2: 57i (×3), 136 (×3), 435 (×3), 443 (×3), 476 (×2), 841."], "on_the_method": {"caveats": ["Stability: there are imaginary modes at 2 of the 6 wavevectors that were calculated.", "The following don't count as values, since they need every mode to be real. With every imaginary mode, which is 0.3% of all, taken as a real one of the same size, the sums over the zone give a mean frequency of 316 cm⁻¹, a zero-point energy of 58.8 meV per atom, and at 298 K an entropy of 22.6 and a heat capacity of 20.0 J/(K·mol of atoms)."]}}, "run_times": {"this_calculation": ["r²SCAN single point, 10 runs: from 5 s (5 atoms, 8×8×8 k-mesh) to 72 s (10 atoms, 256 k-points) on 4 vCPUs (Intel Xeon), summing to 5.2 min.", "r²SCAN single point, 6 runs (20 atoms, 128 k-points): 14 to 23 s each on 16 vCPUs (Intel Xeon), summing to 1.9 min.", "r²SCAN DFPT permittivity and Born charges with their ground state (5 atoms, 256 k-points, 256-point k-mesh for the field's response in a reduced basis): 34 s on 4 vCPUs (Intel Xeon).", "phonopy, phonon spectrum and thermal properties from given force constants (5 atoms): 3 s on 4 vCPUs (AMD EPYC).", "phonopy, phonon dispersion from given force constants (5 atoms): 3 s on 4 vCPUs (AMD EPYC).", "Together these used 53 vCPU-minutes."]}}